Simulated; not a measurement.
{"formula": "LiBaCl3", "space_group": "Pm-3m", "property": "orbital make-up of the electronic states", "method": {"name": "r²SCAN, with Löwdin's projections of the states", "program": "our DFT code", "known_error": "In our tests on 61 crystals, our DFT code and VASP agreed within 0.05 eV on a centre and 1 point on a share nine times in ten, but another choice of orbitals often changes a share by 10 to 60% of itself, and typically moves a centre by 0.1 eV, or by 0.3 for an early metal's d and 0.7 for a metal's p."}, "notes": ["Our DFT code projects the states on free atoms' orbitals, made orthogonal by Löwdin's method, and our own script averages over energy, so counts and shares are approximate.", "A shell's centre is the mean energy of the middle 80% of its filled states, over all its element's atoms, and its marks are the means around their 10% and 90% points. Its count includes its share of the bonds, so a formally empty shell has one too.", "Energies are from the valence-band top, and states are counted down to −17 eV. A shell may have gaps between its marks, so its centre is a mean and needn't be a level. Weight in a distant band can pull a mark far out, and the centre too.", "The shares of the highest filled and the lowest empty state are means over any states that are degenerate with them. Those within 0.3 eV can differ, since a flatter band nearby can outweigh that state.", "The rest of the states lies in shells that aren't named, such as most elements' outer s, or in no orbital, as between the atoms. Most metals' empty p shells aren't projected on, so their neighbours' counts and shares take in part of that weight.", "The empty d shell of Ba is projected on for the shares, and not for the counts.", "The d shell of Ba is wide enough to take in part of the neighbours' states, so its weight in the filled states can be too high.", "These states are calculated without spin–orbit coupling, which would split Ba 5p.", "The remaining notes are on the crystal's structure and ground state.", "The gap of a halide in r²SCAN is typically 25 to 35% too narrow, by our tests."], "structure": {"cell": {"a": 4.863}, "sites": [["Li", "1a", 0, 0, 0], ["Ba", "1b", 0.5, 0.5, 0.5], ["Cl", "3d", 0.5, 0, 0]], "relaxed_in": "r²SCAN", "starting_structure": "a calculated one from the Alexandria database"}, "values": {"filled_shells": {"Ba 5p": {"electrons_per_atom": 6.0, "centre_eV": -11.31, "lower_mark_eV": -11.4, "upper_mark_eV": -11.2}, "Cl 3p": {"electrons_per_atom": 5.8, "centre_eV": -1.31, "lower_mark_eV": -2.6, "upper_mark_eV": -0.2}}, "shares_within_0.3_eV_of_the_valence_band_top_percent": {"Cl 3p": 98, "Ba 5d": 1, "the rest": 1}, "shares_within_0.3_eV_of_the_conduction_band_bottom_percent": {"Ba 5d": 91, "Cl 3p": 1, "the rest": 7}, "shares_of_the_highest_filled_state_percent": {"Cl 3p": 99, "the rest": 1}, "shares_of_the_lowest_empty_state_percent": {"Ba 5d": 93, "the rest": 7}}, "ground_state": {"method": "r²SCAN", "program": "our DFT code", "energy_above_hull_meV_per_atom": 56, "magnetic_order": "none"}, "notes_on_the_results": {"notes": ["The highest energy at which Ba 5p holds most of the states is −11.12 eV, and the next band begins 7.75 eV above that."]}, "run_times": {"this_property": ["Our DFT code, r²SCAN single point with density of states, 2 runs (5 atoms, 5×5×5 k-mesh, 12×12×12 k-mesh for the density of states): 10 s each on 4 vCPUs (Intel Xeon).", "Of these, the runs added for the analysis of the shells (methods run: r²SCAN) used 40 vCPU-seconds.", "Of these, the runs added for the analysis of the band edges (methods run: r²SCAN) used 40 vCPU-seconds.", "A calculation may also rest on runs that weren't added for it."]}}